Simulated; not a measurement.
{"material": "amorphous Al₆₃Zr₃₇ oxide", "family": "amorphous high-κ oxides", "design": {"base": "Al", "second": "Zr", "second_percent": 37, "third": null, "third_percent": 0, "fourth": null, "fourth_percent": 0, "nitrogen": 0}, "nominal_atomic_percent": {"Al": 23.46, "O": 62.76, "Zr": 13.78}, "method": "One cell of this glass, which learned potentials quenched from the melt and DFT then relaxed. One cell's values scatter about the glass's. Springs kept the hot anions from pairing. So fast a quench leaves more disorder than a real glass has, and the composition may really crystallise or unmix. VASP then calculated the cells in r²SCAN+rVV10 at one k-point, without spin. A cell counts as relaxed if no force is over 0.15 eV/Å. A learned potential proposes how the ions follow a strain or a field, and directions in which it slides are pinned. That can leave one cell's modulus a fifth too high. The moduli are Voigt's averages, an upper bound. Neighbours are counted within 1.32 times the cation's usual distance to its three nearest anions, and their means are over the cations. The mean bond length averages each kind of bond's median. The formation energy is from the elements' crystals and molecules, whose runs had their own cutoff and k-meshes, with no correction. The electrons' responses are plain r²SCAN's. The spectrum is of independent electrons on a finer mesh, with the empty bands raised by HSE06's shift. Tauc's line is fitted where α is 30,000 to 200,000 per cm, and no gap is given where it ends well below the cells' lowest transitions. The index is at 633 nm, from ε∞ in a finite field, with that spectrum's dispersion.", "check_against_measurements": {"summary": "Against measurements on dense films and bulk glasses of oxides and oxynitrides, this method's mean error, and its root-mean-square error in a change, were: density 1% low and 5% (45 cases); Young's modulus 18% low and 21% (29 cases); index 1% high and 3% (34 cases); dielectric constant κ 3% low and 37% (76 cases); Tauc gap 13% low and 23% (31 cases, and 1 with no value). Over amorphous materials of all sorts, they were 1% high and 2% for 50 bond lengths, and 1% high and 13% for 53 coordination numbers. No formation energy or thermal conductivity was compared.", "properties": {"density": {"bar": "met", "least_change_taken_as_resolved": "12%"}, "Young's modulus": {"bar": "missed, with an error in a change of 21% (23% among films), against a bar of 11% and 64% for predicting no change", "least_change_taken_as_resolved": "26%"}, "refractive index": {"bar": "missed, with an error in a change of 4.1% among films, against a bar of 3.5% and 19% for predicting no change", "least_change_taken_as_resolved": "7%"}, "dielectric constant κ": {"bar": "missed, with an error in a change of 37% (45% among films), against a bar of 15% and 90% for predicting no change", "least_change_taken_as_resolved": "57%"}, "Tauc gap": {"bar": "missed, with an error in a change of 23%, against a bar of 9% and 39% for predicting no change", "least_change_taken_as_resolved": "26%"}, "mean bond length": {"bar": "missed, with an error in a change of 2.7% among films, against a bar of 2% and 22% for predicting no change", "least_change_taken_as_resolved": "4%"}, "mean coordination number": {"bar": "missed, with an error in a change of 13% (15% among films), against a bar of 10% and 69% for predicting no change", "least_change_taken_as_resolved": "17%"}}}, "known_limit": "In the comparison with measurements, five of nine films with much La or Zr had a calculated κ of 1.6 to 1.8 times the measured one, though two of LaLuO₃ had a third too little. So a rise in κ that comes from adding either may not be real.", "atoms_in_the_cell": {"Al": 24, "O": 64, "Zr": 14}, "density_g_per_cm3": 4.124, "youngs_modulus_gpa": 142.134, "mean_coordination": 5.263, "mean_bond_length_angstrom": 1.96, "formation_energy_ev_per_atom": -3.374, "static_dielectric_constant": 12.844, "refractive_index": 1.889, "tauc_gap_ev": 5.512, "bulk_modulus_gpa": 127.321, "shear_modulus_gpa": 54.087, "electronic_dielectric_constant": 3.482, "hse06_gap_between_levels_at_gamma_ev": 5.487, "failures": [], "structure_from_the_learned_potential": {"cubic_cell_side_angstrom": 10.59, "positions_angstrom": {"Al": [[1.102, 4.909, 4.503], [1.008, 3.471, 1.629], [3.541, 2.923, 3.577], [5.854, 2.425, 6.187], [0.06, 1.247, 7.608], [10.028, 2.269, 10.541], [3.251, 4.87, 10.246], [4.984, 10.566, 0.763], [2.609, 2.417, 6.093], [7.048, 6.416, 0.581], [6.497, 8.936, 2.528], [8.131, 0.664, 5.592], [6.051, 1.788, 2.213], [2.014, 10.09, 7.068], [4.517, 9.416, 8.565], [1.092, 4.112, 8.721], [9.168, 6.22, 8.633], [4.509, 7.068, 4.208], [6.102, 4.698, 2.928], [4.321, 7.604, 0.294], [6.175, 7.075, 8.344], [2.128, 7.754, 5.449], [2.501, 1.26, 1.265], [8.117, 3.72, 0.976]], "O": [[0.117, 2.484, 3.043], [8.762, 0.74, 8.742], [0.407, 10.166, 8.049], [5.504, 8.473, 7.477], [7.448, 7.645, 1.718], [9.882, 3.789, 0.984], [8.287, 9.242, 10.163], [5.229, 3.152, 3.078], [2.707, 2.836, 2.056], [3.028, 5.784, 8.694], [1.911, 0.027, 2.458], [3.477, 8.354, 9.536], [8.422, 4.846, 7.721], [3.511, 0.697, 10.573], [7.642, 2.66, 2.32], [5.951, 6.76, 5.291], [5.378, 4.129, 5.582], [4.498, 0.748, 2.394], [5.716, 5.565, 7.626], [1.401, 4.92, 2.715], [8.199, 2.79, 10.055], [10.154, 7.812, 9.09], [0.899, 6.719, 4.661], [9.624, 9.273, 2.067], [0.067, 9.515, 4.368], [5.224, 8.827, 4.014], [10.534, 2.668, 8.759], [2.667, 9.503, 5.485], [1.626, 4.26, 10.449], [5.774, 6.949, 10.078], [5.87, 1.751, 0.38], [7.877, 7.416, 8.005], [4.95, 5.978, 2.963], [1.101, 7.723, 0.457], [3.428, 6.512, 5.637], [4.859, 8.849, 1.387], [0.287, 5.639, 8.487], [3.492, 0.056, 7.93], [10.192, 4.276, 5.053], [6.381, 0.856, 5.51], [10.196, 6.839, 2.345], [8.292, 9.719, 6.454], [9.302, 0.948, 0.942], [1.761, 8.155, 7.221], [2.897, 7.897, 3.492], [6.398, 2.177, 8.009], [1.481, 1.201, 6.592], [7.7, 9.068, 3.9], [1.007, 1.838, 0.585], [2.092, 3.772, 7.317], [7.597, 4.796, 3.901], [9.342, 1.658, 6.527], [8.423, 7.094, 5.433], [5.656, 10.302, 9.614], [4.222, 3.563, 9.684], [6.78, 4.839, 1.24], [2.602, 3.876, 4.871], [8.862, 1.032, 4.062], [6.718, 10.55, 1.753], [7.597, 3.167, 5.895], [8.577, 6.169, 10.343], [4.18, 2.514, 6.986], [3.327, 1.48, 4.624], [3.301, 6.253, 0.794]], "Zr": [[3.929, 4.886, 6.848], [10.389, 0.398, 2.821], [9.561, 7.912, 0.64], [7.639, 0.619, 10.497], [6.795, 8.529, 5.613], [1.644, 7.281, 8.998], [7.259, 5.297, 5.896], [8.974, 3.115, 4.046], [1.683, 6.817, 2.211], [8.292, 2.833, 7.916], [9.534, 8.0, 3.921], [9.068, 9.327, 8.286], [4.594, 1.782, 9.057], [3.451, 10.146, 3.743]]}}, "structure_relaxed_by_dft": {"cubic_cell_side_angstrom": 10.589, "positions_angstrom": {"Al": [[1.095, 4.904, 4.5], [1.008, 3.472, 1.62], [3.537, 2.924, 3.578], [5.855, 2.433, 6.182], [0.045, 1.233, 7.621], [10.022, 2.258, 10.53], [3.252, 4.872, 10.245], [4.985, 10.562, 0.759], [2.603, 2.419, 6.099], [7.046, 6.414, 0.591], [6.498, 8.937, 2.532], [8.133, 0.656, 5.586], [6.046, 1.796, 2.202], [2.012, 10.086, 7.063], [4.514, 9.409, 8.567], [1.094, 4.107, 8.72], [9.172, 6.217, 8.635], [4.507, 7.069, 4.204], [6.096, 4.701, 2.93], [4.321, 7.599, 0.306], [6.175, 7.068, 8.349], [2.129, 7.757, 5.446], [2.491, 1.253, 1.258], [8.115, 3.721, 0.968]], "O": [[0.116, 2.481, 3.043], [8.805, 0.747, 8.749], [0.406, 10.146, 8.038], [5.5, 8.464, 7.478], [7.45, 7.642, 1.729], [9.878, 3.783, 0.98], [8.292, 9.245, 10.165], [5.22, 3.157, 3.064], [2.697, 2.822, 2.062], [3.03, 5.784, 8.693], [1.908, 0.021, 2.451], [3.48, 8.352, 9.544], [8.437, 4.848, 7.719], [3.512, 0.689, 10.571], [7.636, 2.659, 2.309], [5.952, 6.766, 5.277], [5.379, 4.135, 5.571], [4.506, 0.754, 2.392], [5.73, 5.563, 7.62], [1.394, 4.914, 2.71], [8.198, 2.785, 10.051], [10.154, 7.806, 9.09], [0.909, 6.714, 4.647], [9.625, 9.263, 2.074], [0.056, 9.523, 4.385], [5.223, 8.833, 4.014], [10.531, 2.673, 8.754], [2.664, 9.506, 5.48], [1.627, 4.26, 10.448], [5.776, 6.949, 10.083], [5.867, 1.75, 0.372], [7.876, 7.412, 8.018], [4.951, 5.986, 2.951], [1.103, 7.722, 0.463], [3.437, 6.52, 5.638], [4.863, 8.848, 1.394], [0.292, 5.637, 8.5], [3.496, 0.053, 7.924], [10.176, 4.286, 5.053], [6.381, 0.861, 5.507], [10.189, 6.827, 2.346], [8.274, 9.718, 6.463], [9.303, 0.949, 0.954], [1.762, 8.148, 7.215], [2.901, 7.903, 3.492], [6.403, 2.167, 8.003], [1.476, 1.205, 6.608], [7.697, 9.076, 3.902], [1.006, 1.841, 0.57], [2.092, 3.774, 7.316], [7.593, 4.796, 3.895], [9.337, 1.65, 6.521], [8.424, 7.097, 5.441], [5.66, 10.291, 9.61], [4.213, 3.561, 9.676], [6.78, 4.837, 1.245], [2.594, 3.877, 4.863], [8.845, 1.04, 4.055], [6.72, 10.545, 1.745], [7.598, 3.172, 5.897], [8.573, 6.168, 10.347], [4.184, 2.524, 6.979], [3.326, 1.486, 4.63], [3.299, 6.248, 0.797]], "Zr": [[3.933, 4.881, 6.848], [10.38, 0.391, 2.824], [9.565, 7.904, 0.644], [7.642, 0.618, 10.5], [6.774, 8.543, 5.615], [1.643, 7.283, 9.004], [7.271, 5.314, 5.896], [8.969, 3.118, 4.036], [1.681, 6.817, 2.219], [8.296, 2.835, 7.912], [9.524, 7.996, 3.924], [9.066, 9.315, 8.287], [4.598, 1.781, 9.044], [3.453, 10.153, 3.74]]}}, "run_times": ["melt and quench on the learned potential PET-MAD-S 1.6 (with VASP's single points, to correct its pressure), 6 runs (102 atoms): 6,225 to 6,914 s each on 4 vCPUs (AMD EPYC).", "r²SCAN+rVV10 relaxation in VASP, 6 runs (102 atoms): 199 to 813 s each on 16 vCPUs (AMD EPYC, Intel Xeon).", "r²SCAN response to a field in VASP, 4 runs (102 atoms): 607 to 1,801 s each on 16 vCPUs (AMD EPYC, Intel Xeon).", "r²SCAN+rVV10 force constants in VASP, 4 runs (102 atoms): 371 to 607 s each on 16 vCPUs (AMD EPYC, Intel Xeon).", "r²SCAN+rVV10 elastic constants in VASP, with no result: 715 s on 16 vCPUs (Intel Xeon).", "HSE06 levels in VASP, 4 runs (102 atoms): 161 to 256 s each on 16 vCPUs (AMD EPYC, Intel Xeon).", "r²SCAN optical spectrum in VASP, 4 runs (102 atoms): 464 to 731 s each on 16 vCPUs (AMD EPYC).", "r²SCAN+rVV10 elastic constants in VASP, 5 runs (102 atoms): 540 to 772 s each on 16 vCPUs (AMD EPYC, Intel Xeon)."]}